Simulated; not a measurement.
{"formula": "Ca6Au2Ga", "space_group": "Fmmm", "property": "orbital make-up of the electronic states", "method": {"name": "r²SCAN, with Löwdin's projections of the states", "program": "our DFT code", "known_error": "In our tests on 61 crystals, our DFT code and VASP agreed within 0.05 eV on a centre and 1 point on a share nine times in ten, but another choice of orbitals often changes a share by 10 to 60% of itself, and typically moves a centre by 0.1 eV, or by 0.3 for an early metal's d and 0.7 for a metal's p."}, "notes": ["Our DFT code projects the states on free atoms' orbitals, made orthogonal by Löwdin's method, and our own script averages over energy, so counts and shares are approximate.", "A shell's centre is the mean energy of the middle 80% of its filled states, over all its element's atoms, and its marks are the means around their 10% and 90% points. Its count includes its share of the bonds, so a formally empty shell has one too.", "Energies are from the Fermi level, and states are counted down to −12 eV, or −17 for Ga 4s and Ga 4p. A shell may have gaps between its marks, so its centre is a mean and needn't be a level. Weight in a distant band can pull a mark far out, and the centre too.", "Densities of states are of both spins, and are converged to about 5%, except beside narrow peaks and in dips. Those at the Fermi level are averaged over about 0.1 eV, so beside a steep edge they take in its tail.", "The rest of the states lies in shells that aren't named, such as most elements' outer s, or in no orbital, as between the atoms. Most metals' empty p shells aren't projected on, so their neighbours' counts and shares take in part of that weight.", "The empty d shell of Ca is projected on for the shares, and not for the counts.", "The d shell of Ca is wide enough to take in part of the neighbours' states, so its weight at the Fermi level can be too high.", "These states are calculated without spin–orbit coupling, which would split Au 5d."], "structure": {"cell": {"a": 5.192, "b": 13.251, "c": 15.605}, "sites": [["Ca", "8h", 0, 0.3667, 0], ["Ca", "16m", 0, 0.129, 0.1693], ["Au", "8i", 0, 0, 0.3397], ["Ga", "4a", 0, 0, 0]], "relaxed_in": "r²SCAN", "starting_structure": "a calculated one from the Alexandria database"}, "values": {"filled_shells": {"Au 5d": {"electrons_per_atom": 9.8, "centre_eV": -4.7, "lower_mark_eV": -4.9, "upper_mark_eV": -4.4}, "Ga 4s": {"electrons_per_atom": 1.7, "centre_eV": -5.78, "lower_mark_eV": -6.8, "upper_mark_eV": -2.8}, "Ga 4p": {"electrons_per_atom": 3.5, "centre_eV": -1.2, "lower_mark_eV": -3.7, "upper_mark_eV": -0.3}}, "states_at_the_fermi_level_per_eV_per_atom": 0.53, "mean_states_per_eV_per_atom_in_ranges_from_the_fermi_level": {"−1.5 to 0 eV": 0.57, "−0.3 to 0 eV": 0.54, "0 to 0.3 eV": 0.69, "0 to 1.5 eV": 0.74}, "shares_at_the_fermi_level_percent": {"Ca 3d": 54, "Ga 4p": 10, "Au 5d": 2, "Ga 4s": 1, "the rest": 33}, "states_at_the_fermi_level_per_eV_per_atom_of_its_element": {"Ca 3d": 0.43, "Au 5d": 0.043, "Ga 4s": 0.039, "Ga 4p": 0.49}}, "ground_state": {"method": "r²SCAN", "program": "our DFT code", "energy_above_hull_meV_per_atom": 54, "magnetic_order": "none"}, "notes_on_the_results": {"notes": ["Within 1.5 eV of the Fermi level the density of states, per eV and atom and averaged over about 0.1 eV, is highest (1.39) at +1.45 eV. Within 1.5 eV of the Fermi level it is lowest (0.42) at −1.40 eV."]}, "run_times": {"this_property": ["Our DFT code, r²SCAN single point with density of states, 2 runs (9 atoms, 8×8×8 k-mesh, 14×14×14 k-mesh for the density of states): 34 to 49 s each on 16 vCPUs (AMD EPYC).", "Of these, the runs added for the analysis of the shells (methods run: r²SCAN) used 13 vCPU-minutes.", "Of these, the runs added for the analysis of the Fermi level (methods run: r²SCAN) used 9.1 vCPU-minutes.", "A calculation may also rest on runs that weren't added for it."]}}